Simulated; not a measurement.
{"formula": "TiO2", "space_group": "C2/m", "property": "point defect", "of": {"defect": "C on O's site", "site": ["O", "4i", 0.264, 0, 0.1531]}, "method": {"name": "HSE06 supercell at one k-point, with the atoms held where r²SCAN left them after a search in PBEsol, and corrected for its size", "program": "VASP 6.6.1, with our DFT code for the band gap and the permittivities, and pydefect 0.10.1 for the correction", "known_error": "Only two deep acceptors' levels were checked, which were 0.06 and 0.13 eV deeper than measured."}, "notes": ["In such a compound of Ti, HSE06's gap may be too wide as well as too narrow, and the levels' depths err with it.", "The remaining notes are on the crystal's structure and ground state.", "In a wide-gap oxide of Ti, V, Nb, Ta, Mo or W, the gap in r²SCAN is typically 0 to 15% below the measured edge of absorption, by our tests."], "caution": "Some of these results are doubtful; see the notes after them.", "values": {"host_band_gap_eV": 4.38, "stable_charges": [4, -2], "further_charges_may_be_stable": true, "transition_levels": [{"charges": "+4/-2", "above_valence_band_eV": 3.13, "below_conduction_band_eV": 1.25}]}, "structure": {"cell": {"a": 12.187, "b": 3.733, "c": 6.561, "beta": 107.01}, "sites": [["Ti", "4i", 0.1007, 0, 0.2097], ["Ti", "4i", 0.1944, 0, 0.7827], ["O", "4i", 0.0583, 0, 0.8705], ["O", "4i", 0.133, 0, 0.5036], ["O", "4i", 0.264, 0, 0.1531], ["O", "4i", 0.3615, 0, 0.7942]], "relaxed_in": "r²SCAN", "starting_structure": "a calculated one from the Materials Project"}, "ground_state": {"method": "r²SCAN", "program": "our DFT code", "energy_above_hull_meV_per_atom": 0, "magnetic_order": "none"}, "notes_on_the_results": {"notes": ["Charges from +4 to −2 were calculated, in a supercell of 96 atoms whose images lie 9.9 Å apart. There, at one mean-value k-point, away from Γ, VASP relaxed 25 defect structures with PBEsol, and then, with r²SCAN, the best at each charge that the defect held. A relaxation stops, often at its first step in the second functional, once it is predicted to gain under 4 meV more in the first or 8 meV in the second, and that gain is counted. One that runs out of steps may have up to 50 meV left. The size correction (after Kumagai and Oba) uses a static permittivity of 26 to 32 by axis. Of three sites it is on the one that is lowest at a charge of −2, by 0.51 and 1.47 eV in PBEsol. Its other charges were started only there, and on another site its levels may differ. Of the four sites that O has, only three were calculated.", "VASP then ran HSE06 on eight of the defect's structures and on the perfect cell, with the atoms held. Those are the states that were stable in r²SCAN or might become so, and the hybrid hasn't tested any other charge. The valence-band top is the perfect cell's highest level, moved by r²SCAN's step from its k-point to the true top, and the gap of 4.4 eV is HSE06's by our DFT code.", "As the Fermi level rises through the gap, the defect's charge goes from +4 to −2. (+4/−2) lies 3.13 eV above the valence-band top and 1.25 eV below the conduction-band bottom. It takes more than one electron at once (negative U), and there the charge +3 lies 0.44 eV higher, +2 lies 0.63 eV higher, +1 lies 0.47 eV higher, 0 lies 0.65 eV higher and −1 lies 0.63 eV higher.", "Counting from the valence-band top, the study from r²SCAN's energies, in the same gap, has (+4/−2) at 2.95 eV.", "At a charge of −2, it has 4 Ti at 1.94 to 2.13 Å, where O had 4 Ti at 1.95 to 2.33 Å. At a charge of +4, it has 3 O at 1.38 to 1.42 Å, where O had 4 Ti at 1.95 to 2.33 Å (of which 4 Ti are now 2.51 to 4.07 Å away), and lies 1.8 Å off the site.", "At a charge of +3, HSE06 leaves a force of 0.8 eV/Å, net of any in the perfect cell, on an atom of a localised state that misses being stable by 0.44 eV, so that state might gain up to some tenths of an eV by relaxing.", "No charge more positive than +4 was calculated, though it may reach one, so a level may be missing. Only the nearest neighbours are listed, so longer bonds may be left out.", "Another form of this crystal is 2 meV per atom lower, so this one may be unstable to a distortion that this supercell can't hold."]}, "run_times": {"this_property": ["Our DFT code, r²SCAN single point (12 atoms, 72 k-points): 7 s on 4 vCPUs (AMD EPYC).", "Our DFT code, HSE06 single point with band energies (12 atoms, 36 k-points, bands at 6 k-points): 52 s on 16 vCPUs (AMD EPYC).", "Our DFT code, r²SCAN single point with band energies (12 atoms, 135 k-points, bands at 4 k-points): 7 s on 4 vCPUs (AMD EPYC).", "Our DFT code, r²SCAN DFPT Γ-point phonons, permittivity and Born charges with their ground state (12 atoms, 72 k-points, further k-points of its own for the field's response): 17 s on 16 vCPUs (AMD EPYC).", "pydefect, finite-size charge corrections, 38 runs: 2 to 6 s each on 4 vCPUs, summing to 1.7 min.", "Its runs, timed or not, include those on the perfect crystal, and the semilocal search for the defect's structures."]}}